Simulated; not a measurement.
{"formula": "SrTa2O6", "space_group": "Pnma", "property": "an insulator's band gap by Slater's half-occupation idea, a semilocal stand-in for GW", "method": {"name": "the DFT-1/2 method, starting from the crystal as relaxed in r²SCAN", "program": "VASP 6.6.1; Quantum ESPRESSO 7.5 for the free atoms' tabulated potentials", "run_in": "PBEsol-1/2", "in_general": "Ferreira, Marques and Teles's method (2008) adds to PBEsol the change in an atom's potential on losing half an electron, cut off to give the widest gap. It is self-consistent, without spin–orbit coupling. Against Tran and Blaha's measured gaps (2017), ours average 0.3 eV too wide for 32 semiconductors (at worst 1.0), and too narrow for five wide-gap oxides (0.5), seven wide-gap halides (1.0), and copper(I) oxide and halides (0.9). Quantum ESPRESSO's atomic code gives that change in the potential, and VASP the levels. Our own scripts trim the change, add it to the PAW data, choose the shells and radii, and find the band edges.", "caveats": ["Its base functional and its rule for d shells were kept here partly because the alternatives overshot measured gaps further, and this crystal may have been among those compared."]}, "values": {"band_gap_in_PBEsol-1/2_in_eV": 5.19, "excess_of_the_least_direct_gap_over_the_band_gap_in_PBEsol-1/2_in_eV": 0}, "structure": {"cell": {"a": 11.044, "b": 7.638, "c": 5.625}, "sites": [["Sr", "4c", 0.0394, 0.25, 0.0378], ["Ta", "8d", 0.1426, 0.5043, 0.5354], ["O", "4c", 0.1461, 0.25, 0.4695], ["O", "4c", 0.3702, 0.25, 0.1384], ["O", "8d", 0.0242, 0.5337, 0.2819], ["O", "8d", 0.2134, 0.0489, 0.859]], "relaxed_in": "r²SCAN", "starting_structure": "a measured one from the Crystallography Open Database"}, "notes_on_the_results": {"notes": ["Band gap in PBEsol-1/2, by VASP, on the structure that r²SCAN gave: 5.19 eV, direct, at Γ.", "In plain PBEsol, the valence top's projection on the atoms' orbitals is 96% O p. Half an electron was taken from O 2p.", "The radius was scanned on a coarser k-mesh, where plain PBEsol gives a gap of 3.32 eV. With O 2p's potential cut off at 1.24, 1.45 and 1.70 Å, the gap is 5.05, 5.19 and 4.75 eV, so 1.39 Å was taken, at the peak of a curve through those.", "With the correction, the projection is 98% O p at the valence top, and 92% Ta d at the conduction bottom.", "Band gap in r²SCAN itself, by our DFT code in the ground state: 3.83 eV, direct, at Γ."]}, "run_times": {"this_calculation": ["VASP, PBEsol-1/2 ground state and band-edge search, with the coarser runs that choose the correction (36 atoms, 24 k-points): 27 min on 16 vCPUs (Intel Xeon)."]}}